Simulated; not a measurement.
{"formula": "K2Tl2CdF6", "space_group": "C2/m", "property": "orbital make-up of the electronic states", "method": {"name": "r²SCAN, with Löwdin's projections of the states", "program": "our DFT code", "known_error": "In our tests on 61 crystals, our DFT code and VASP agreed within 0.05 eV on a centre and 1 point on a share nine times in ten, but another choice of orbitals often changes a share by 10 to 60% of itself, and typically moves a centre by 0.1 eV, or by 0.3 for an early metal's d and 0.7 for a metal's p."}, "notes": ["Our DFT code projects the states on free atoms' orbitals, made orthogonal by Löwdin's method, and our own script averages over energy, so counts and shares are approximate.", "A shell's centre is the mean energy of the middle 80% of its filled states, over all its element's atoms, and its marks are the means around their 10% and 90% points. Its count includes its share of the bonds, so a formally empty shell has one too.", "What a shell has below the lowest energy that is counted, as in the 2s bands of N, O and F, is left out, so its count can be short.", "In our tests against measurement (in arXiv:1505.05245 and arXiv:2007.11150), r²SCAN put the d states of Zn and Cd 1.6 to 3.2 eV too high.", "Energies are from the valence-band top, and states are counted down to −12 eV, or −17 for K 3p, Tl 6s and Cd 4d. A shell may have gaps between its marks, so its centre is a mean and needn't be a level. Weight in a distant band can pull a mark far out, and the centre too.", "The shares of the highest filled and the lowest empty state are means over any states that are degenerate with them. Those within 0.3 eV can differ, since a flatter band nearby can outweigh that state.", "The rest of the states lies in shells that aren't named, such as most elements' outer s, or in no orbital, as between the atoms. At the lowest empty state it is so large that the named shells are a poor description. Most metals' empty p shells aren't projected on, so their neighbours' counts and shares take in part of that weight.", "These states are calculated without spin–orbit coupling, which would split Tl 6p.", "The remaining notes are on the crystal's structure and ground state.", "Without spin–orbit coupling, the gap in r²SCAN of a halide of Tl or Pb is typically about 10% too narrow.", "With spin–orbit coupling a gap in r²SCAN is usually too narrow, so it needn't be nearer the real one than the gap without."], "values": {"filled_shells": {"K 3p": {"electrons_per_atom": 6.0, "centre_eV": -11.18, "lower_mark_eV": -11.3, "upper_mark_eV": -11.0}, "Tl 6s": {"electrons_per_atom": 1.8, "centre_eV": -2.53, "lower_mark_eV": -4.4, "upper_mark_eV": -0.2}, "Tl 6p": {"electrons_per_atom": 0.5, "centre_eV": -2.69, "lower_mark_eV": -5.2, "upper_mark_eV": -1.1}, "Cd 4d": {"electrons_per_atom": 9.9, "centre_eV": -5.77, "lower_mark_eV": -6.0, "upper_mark_eV": -3.5}, "F 2p": {"electrons_per_atom": 5.7, "centre_eV": -2.27, "lower_mark_eV": -3.9, "upper_mark_eV": -1.2}}, "shares_within_0.3_eV_of_the_valence_band_top_percent": {"F 2p": 49, "Tl 6s": 46, "Cd 4d": 2, "Tl 6p": 2, "the rest": 1}, "shares_within_0.3_eV_of_the_conduction_band_bottom_percent": {"Tl 6p": 74, "F 2p": 8, "the rest": 18}, "shares_of_the_highest_filled_state_percent": {"Tl 6s": 52, "F 2p": 45, "Cd 4d": 2, "the rest": 1}, "shares_of_the_lowest_empty_state_percent": {"Tl 6p": 48, "F 2p": 5, "the rest": 47}}, "structure": {"cell": {"a": 6.607, "b": 10.9, "c": 6.489, "beta": 107.33}, "sites": [["K", "4g", 0, 0.3442, 0], ["Tl", "4h", 0, 0.1749, 0.5], ["Cd", "2a", 0, 0, 0], ["F", "4i", 0.1997, 0, 0.7687], ["F", "8j", 0.2002, 0.1502, 0.1929]], "relaxed_in": "r²SCAN", "starting_structure": "a calculated one from the Alexandria database"}, "ground_state": {"method": "r²SCAN", "program": "our DFT code", "energy_above_hull_meV_per_atom": 46, "magnetic_order": "none"}, "notes_on_the_results": {"notes": ["The highest energy at which K 3p holds most of the states is −10.97 eV, and the next band begins 1.55 eV above that."]}, "run_times": {"this_property": ["Our DFT code, r²SCAN single point with density of states (11 atoms, 100 k-points, 900-point k-mesh for the density of states): 13 s on 16 vCPUs (AMD EPYC)."]}}